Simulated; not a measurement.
{"formula": "SrSnV2O8", "space_group": "C2/c", "property": "point defect", "of": {"defect": "O vacancy", "site": ["O", "8f", 0.2254, 0.2254, 0.2083]}, "method": {"name": "HSE06 supercell at one k-point, with the atoms held where r²SCAN left them after a search in PBEsol, and corrected for its size", "program": "VASP 6.6.1, with our DFT code for the band gap and the permittivities, and pydefect 0.10.1 for the correction", "known_error": "Seven anion vacancies' levels were 0.5 eV from measured ones on average."}, "notes": ["The remaining notes are on the crystal's structure and ground state.", "In our tests on thirteen oxides of pentavalent V, the gap in r²SCAN was from 13% narrower than the measured one to 30% wider, and more often wider."], "caution": "Some of these results are doubtful; see the notes after them.", "values": {"stable_charges": null, "transition_levels": null}, "structure": {"cell": {"a": 16.718, "b": 5.669, "c": 8.583, "beta": 118.91}, "sites": [["Sr", "4e", 0, 0.6724, 0.25], ["Sn", "4c", 0.25, 0.25, 0], ["V", "8f", 0.1404, 0.2327, 0.2611], ["O", "8f", 0.0396, 0.2804, 0.087], ["O", "8f", 0.1375, 0.0408, 0.8557], ["O", "8f", 0.1589, 0.4722, 0.4033], ["O", "8f", 0.2254, 0.2254, 0.2083]], "relaxed_in": "r²SCAN", "starting_structure": "a guess, made by putting other elements into another crystal's structure, and relaxing or resizing it with learned potentials"}, "ground_state": {"method": "r²SCAN", "program": "our DFT code", "energy_above_hull_meV_per_atom": 0, "magnetic_order": "none"}, "notes_on_the_results": {"notes": ["Charges from +2 to −2 were calculated, in a supercell of 96 atoms whose images lie 10.3 Å apart. There, at one mean-value k-point, away from Γ, VASP relaxed 15 defect structures with PBEsol, and then, with r²SCAN, the best at each charge that the defect held. A relaxation stops, often at its first step in the second functional, once it is predicted to gain under 4 meV more in the first or 8 meV in the second, and that gain is counted. One that runs out of steps may have up to 50 meV left. The size correction (after Kumagai and Oba) uses a static permittivity of 7.3 to 10.4 by axis. Of three sites it is on the one that is lowest at a charge of +2, by 0.00 and 1.96 eV in PBEsol. Its other charges were started only there, and on another site its levels may differ. Of the four sites that O has, only three were calculated.", "VASP then ran HSE06 on five of the defect's structures and on the perfect cell, with the atoms held. Those are the states that were stable in r²SCAN or might become so, and the hybrid hasn't tested any other charge. The valence-band top is the perfect cell's highest level, moved by r²SCAN's step from its k-point to the true top, and the gap of 4.9 eV is HSE06's by our DFT code. These values leave out spin–orbit coupling, which hardly changes the ground state's gap.", "Its levels in HSE06 aren't settled, since not every run finished soundly.", "Counting from the valence-band top, the study from r²SCAN's energies, in the same gap, has (+2/+1) at 2.71 eV; (+1/0) at 3.24 eV; (0/−1) at 3.87 eV.", "These further numbers aren't settled. By HSE06's own states, at +2, +1, 0 and −1, (+2/+1) lies 2.38 eV above the valence-band top, and (+1/−1) lies 1.18 eV below the conduction-band bottom."]}, "run_times": {"this_property": ["Our DFT code, HSE06 single point with band energies (24 atoms, 16 k-points, bands at 2 k-points): 61 s on 16 vCPUs (Intel Xeon).", "Our DFT code, r²SCAN single point with band energies (24 atoms, 60 k-points, bands at 4 k-points): 9 s on 16 vCPUs (Intel Xeon).", "Our DFT code, r²SCAN DFPT Γ-point phonons, permittivity and Born charges with their ground state (24 atoms, 24 k-points, further k-points of its own for the field's response): 54 s on 16 vCPUs (Intel Xeon).", "pydefect, finite-size charge corrections, 18 runs: 2 to 3 s each on 4 vCPUs, summing to 42 s.", "Its runs, timed or not, include those on the perfect crystal, and the semilocal search for the defect's structures."]}}